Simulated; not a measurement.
{"material": "amorphous SiO₂/largely crystalline HfO₂ with an oxide layer of 75% Ac and 25% Y", "family": "dipole layers between amorphous silica and largely crystalline hafnia", "design": {"dopant": "Y", "codopant": "Ac", "share": 75}, "added_cations_1e14_per_cm2": {"Ac": 5.44, "Y": 1.81}, "method": "Learned potentials made this structure. NEP89 quenched the two films, and PET-MAD relaxed them, and then, with every mass set to 25 u, melted the middle of the stack at 5000 K, held it at 3200 K for 4.5 ps, cooled it to 1400 K in 9 ps and then to 100 K, and relaxed it. r²SCAN at 500 eV (PAW, Γ point, dipole correction) then relaxed it for up to 12 steps, towards 0.12 eV/Å. Atoms tagged 0 stayed where the potentials put them, and those tagged 2 moved as one body. The undoped stacks' and crystalline oxides' values were calculated beforehand in the DFT code, with the same PAW files. A threshold shift is the vacuum step of a blank, which is the same stack with a layer of HfO₂, less this stack's.", "check_against_measurements": "This method missed its check: for six elements, differences between mean shifts were 0.32 V off, where 0.25 was allowed and predicting no change gives 0.44. That supports a large change's direction, and not its size. The other quantities are unchecked. No measured shift was compared for Ac. Measured with Y alone, in other stacks: −0.14 V for 0.1 nm of its oxide, and −0.22 V for 0.7 nm (Zheng et al., IEEE Transactions on Electron Devices, 2022).", "limits": "There is no silicon channel, gate metal or fixed charge, and the layer was put at the interface by hand. The potentials have no explicit long-range electrostatics. PET-MAD's energies favour large dipoles more than r²SCAN's do, so it probably exaggerates differences between layers. The slab's free faces can set its gap. The melt's height is fixed by an assumed volume for each oxide, which the added thickness mostly repeats.", "note": "This is one small glass. Its step scatters from glass to glass by 0.6 to 1.2 V, depending on the layer, so only the mean of many is a prediction. A state's shares are as the DFT code divides it among the atoms, and another division would give other shares.", "zero_of_the_shifts": "The blank only adds HfO₂ to HfO₂, which should shift nothing, yet its vacuum step lies 0.26 ± 0.05 V from that of the stack with no layer, for an unknown cause. So the zero of these shifts is unsure by about that much, and those from the blank were mostly more negative than the measured ones.", "threshold_shift_of_all_cells_V": {"mean": -0.555, "standard_error": 0.07, "cells": 128, "mean_from_the_stack_with_no_layer": -0.291}, "r2SCAN": {"vacuum_step_hafnia_less_silica_eV": 0.05, "slab_gap_eV": 4.116, "highest_filled_state_shares": {"Si": 0.0, "O": 0.95, "Hf": 0.05, "Ac": 0.0, "Y": 0.0}, "lowest_empty_state_shares": {"Si": 0.13, "O": 0.65, "Hf": 0.11, "Ac": 0.05, "Y": 0.06}, "threshold_shift_V": -2.191, "largest_force_left_eV_per_angstrom": 0.658, "dopants": {"Ac": {"effective_coordination_number": 5.97, "oxygen_bond_angstrom": 2.571, "share_of_its_oxygens_on_Si": 0.4, "share_of_its_oxygens_on_Hf": 0.73}, "Y": {"effective_coordination_number": 4.49, "oxygen_bond_angstrom": 2.223, "share_of_its_oxygens_on_Si": 0.82, "share_of_its_oxygens_on_Hf": 0.45}}, "Si_O_Si_bridges": 39, "oxygens_on_one_Si": 18, "O_O_bonds": 0}, "structure_from_the_learned_potentials": {"cell_angstrom": [10.5, 10.5, 30.0], "elements": "Si Si O O O Si O Si Si O O Si O O Si O O O O O O Si O O Si Si Si Si O O O Si O O O O Si O Si O O O O O Si O O O Si O O Si O Si O O Si O O O Si O Si O O O O O Si O Si O Hf O Hf O O O O O O O O O Hf Hf Hf Hf O O O O O O O Hf Hf Hf O O O O O Hf Hf O O O O Hf O Hf O O O Hf O Hf Hf O Hf O O Hf O O O O Hf Hf Hf O Hf O O O O O Hf O Hf O O O O Ac Y Ac Ac O Ac O O Y Ac Ac O O O O O O O O", "tags": "11010011101110000100101101000010011000100000001101111100010111110011101111111111112121212122211211222122222122221212212212121221212111212111122211111111111111111111", "positions_angstrom": [[8.99, 4.544, 12.404], [5.664, 7.49, 9.813], [6.332, 1.3, 5.488], [0.231, 0.049, 16.771], [5.314, 8.679, 8.696], [4.929, 1.329, 6.342], [1.677, 5.456, 12.983], [7.588, 2.883, 10.388], [3.013, 9.456, 14.005], [9.841, 3.925, 7.215], [6.078, 3.19, 10.859], [1.45, 0.833, 16.04], [10.053, 5.359, 11.418], [1.359, 10.039, 5.735], [8.41, 9.022, 7.682], [3.289, 8.158, 5.915], [5.456, 6.79, 6.711], [8.586, 3.096, 11.67], [3.045, 9.826, 7.928], [9.927, 9.384, 7.253], [4.424, 6.524, 10.301], [8.284, 3.799, 7.677], [2.178, 1.085, 10.287], [2.529, 10.385, 15.224], [10.483, 0.13, 6.38], [0.52, 8.374, 13.21], [7.74, 1.018, 6.262], [6.879, 6.454, 7.406], [4.402, 2.863, 6.422], [0.426, 1.409, 7.25], [10.105, 0.599, 10.143], [3.821, 6.833, 6.694], [3.861, 0.31, 5.652], [9.614, 4.042, 13.815], [2.061, 6.892, 16.984], [8.003, 7.577, 7.077], [0.567, 2.962, 7.641], [3.082, 6.84, 8.172], [0.712, 1.768, 10.371], [7.867, 2.301, 7.249], [8.279, 9.181, 9.274], [9.19, 0.723, 5.509], [6.716, 6.516, 9.025], [3.444, 5.372, 6.068], [4.472, 10.071, 8.701], [1.948, 3.514, 7.067], [4.337, 7.188, 18.31], [4.401, 10.423, 10.294], [2.856, 9.693, 6.297], [7.734, 5.559, 12.5], [7.65, 1.329, 9.906], [3.328, 5.787, 9.366], [6.257, 7.952, 11.211], [3.55, 6.308, 17.113], [8.104, 3.951, 9.269], [0.556, 2.949, 9.259], [3.469, 4.04, 7.017], [1.96, 8.193, 13.932], [7.447, 10.14, 7.044], [2.333, 1.625, 17.133], [5.285, 3.082, 12.272], [2.911, 10.258, 12.553], [1.046, 6.004, 11.602], [9.833, 7.477, 13.884], [3.98, 4.497, 8.522], [5.157, 0.792, 7.875], [1.999, 5.616, 10.315], [6.153, 2.556, 13.501], [3.367, 0.649, 11.283], [7.414, 4.981, 6.981], [8.57, 0.035, 10.271], [0.117, 9.933, 13.217], [7.926, 7.036, 20.236], [2.232, 5.78, 20.03], [7.902, 1.439, 20.289], [7.485, 5.248, 19.405], [2.736, 2.576, 20.832], [9.522, 8.085, 20.956], [9.423, 2.762, 20.771], [0.69, 2.304, 11.928], [5.828, 3.758, 17.022], [7.823, 2.71, 18.679], [2.572, 9.6, 24.503], [6.001, 7.712, 20.716], [2.569, 2.916, 22.978], [2.705, 4.003, 19.349], [6.069, 8.164, 22.983], [10.026, 1.324, 13.424], [4.32, 6.761, 22.497], [9.772, 7.615, 16.603], [9.571, 9.596, 24.508], [7.819, 9.283, 22.691], [2.569, 1.54, 24.45], [9.536, 4.38, 17.033], [7.884, 8.276, 18.685], [4.322, 0.25, 24.075], [4.157, 2.563, 16.63], [9.479, 4.063, 19.045], [2.57, 6.79, 24.453], [0.82, 9.283, 22.688], [0.823, 6.762, 22.496], [9.189, 0.252, 19.3], [0.82, 4.033, 22.685], [6.07, 2.916, 22.978], [7.821, 0.249, 24.076], [2.567, 4.348, 24.504], [7.818, 6.763, 22.497], [3.274, 4.691, 17.491], [4.319, 1.512, 22.494], [7.82, 5.5, 24.076], [0.822, 1.511, 22.492], [9.57, 2.915, 22.977], [0.63, 8.758, 18.999], [6.071, 4.344, 24.507], [6.165, 2.717, 20.799], [4.319, 5.5, 24.079], [7.821, 1.511, 22.493], [4.156, 6.832, 20.362], [0.821, 5.499, 24.076], [9.57, 6.786, 24.451], [9.592, 9.218, 17.9], [4.32, 4.034, 22.69], [2.626, 8.091, 20.901], [9.57, 8.165, 22.982], [7.408, 9.291, 16.22], [4.323, 9.286, 22.686], [9.57, 1.535, 24.446], [0.863, 3.326, 18.948], [2.571, 8.166, 22.981], [4.478, 1.313, 20.412], [0.821, 0.25, 24.074], [6.199, 0.313, 19.814], [6.084, 3.875, 19.029], [9.897, 5.902, 19.713], [6.069, 9.594, 24.512], [3.383, 10.486, 19.572], [9.571, 4.346, 24.505], [4.328, 2.577, 18.794], [8.207, 7.688, 15.331], [5.272, 0.926, 16.276], [0.806, 7.248, 20.33], [6.071, 1.534, 24.445], [7.821, 4.034, 22.688], [6.067, 6.785, 24.453], [4.634, 4.935, 19.986], [1.094, 0.81, 19.873], [2.442, 3.407, 13.179], [5.33, 6.504, 13.658], [0.59, 5.737, 15.755], [0.86, 1.808, 14.798], [6.401, 0.099, 14.207], [3.349, 3.274, 15.007], [4.506, 8.931, 14.15], [8.267, 7.715, 11.85], [7.747, 3.594, 15.583], [5.617, 9.436, 17.967], [7.237, 8.265, 13.66], [7.277, 5.998, 15.338], [0.668, 7.644, 11.715], [8.324, 10.034, 11.766], [4.41, 4.399, 12.569], [4.001, 1.989, 11.997], [8.46, 1.355, 14.523], [4.373, 6.419, 15.748]]}, "structure_after_r2SCAN": {"cell_angstrom": [10.5, 10.5, 30.0], "elements": "Si Si O O O Si O Si Si O O Si O O Si O O O O O O Si O O Si Si Si Si O O O Si O O O O Si O Si O O O O O Si O O O Si O O Si O Si O O Si O O O Si O Si O O O O O Si O Si O Hf O Hf O O O O O O O O O Hf Hf Hf Hf O O O O O O O Hf Hf Hf O O O O O Hf Hf O O O O Hf O Hf O O O Hf O Hf Hf O Hf O O Hf O O O O Hf Hf Hf O Hf O O O O O Hf O Hf O O O O Ac Y Ac Ac O Ac O O Y Ac Ac O O O O O O O O", "tags": "11010011101110000100101101000010011000100000001101111100010111110011101111111111112121212122211211222122222122221212212212121221212111212111122211111111111111111111", "positions_angstrom": [[8.999, 4.557, 12.316], [5.67, 7.504, 9.816], [6.332, 1.3, 5.488], [0.312, 0.078, 16.446], [5.314, 8.679, 8.696], [4.929, 1.329, 6.342], [1.686, 5.353, 12.864], [7.6, 2.859, 10.375], [3.06, 9.324, 13.837], [9.841, 3.925, 7.215], [6.064, 3.071, 10.791], [1.585, 0.805, 15.782], [10.057, 5.309, 11.273], [1.359, 10.039, 5.735], [8.41, 9.022, 7.682], [3.289, 8.158, 5.915], [5.456, 6.79, 6.711], [8.593, 3.076, 11.647], [3.045, 9.826, 7.928], [9.927, 9.384, 7.253], [4.424, 6.546, 10.292], [8.284, 3.799, 7.677], [2.249, 1.109, 10.195], [2.632, 10.261, 15.058], [10.483, 0.13, 6.38], [0.598, 8.207, 13.059], [7.74, 1.018, 6.262], [6.879, 6.454, 7.406], [4.402, 2.863, 6.422], [0.426, 1.409, 7.25], [10.195, 0.513, 9.986], [3.821, 6.833, 6.694], [3.861, 0.31, 5.652], [9.652, 4.198, 13.733], [2.003, 6.66, 17.526], [8.003, 7.577, 7.077], [0.567, 2.962, 7.641], [3.082, 6.84, 8.172], [0.751, 1.712, 10.291], [7.867, 2.301, 7.249], [8.279, 9.181, 9.274], [9.19, 0.723, 5.509], [6.716, 6.516, 9.025], [3.444, 5.372, 6.068], [4.472, 10.071, 8.701], [1.948, 3.514, 7.067], [4.56, 7.094, 18.063], [4.452, 10.421, 10.276], [2.856, 9.693, 6.297], [7.724, 5.551, 12.313], [7.736, 1.327, 9.831], [3.351, 5.781, 9.36], [6.294, 8.021, 11.165], [3.523, 6.249, 17.111], [8.104, 3.951, 9.269], [0.556, 2.949, 9.259], [3.469, 4.04, 7.017], [2.022, 8.037, 13.819], [7.447, 10.14, 7.044], [2.47, 1.574, 16.889], [5.289, 3.025, 12.228], [2.846, 10.116, 12.387], [1.059, 5.902, 11.494], [9.879, 7.325, 13.667], [3.98, 4.497, 8.522], [5.157, 0.792, 7.875], [2.01, 5.506, 10.218], [6.204, 2.538, 13.432], [3.374, 0.605, 11.241], [7.414, 4.981, 6.981], [8.643, 0.045, 10.228], [0.211, 9.75, 13.103], [8.309, 6.954, 19.969], [2.613, 5.614, 20.118], [8.208, 1.401, 20.003], [7.802, 5.184, 19.109], [3.06, 2.447, 20.587], [9.936, 7.991, 20.646], [9.733, 2.694, 20.498], [0.664, 2.218, 11.828], [6.004, 3.71, 16.772], [8.122, 2.664, 18.361], [2.923, 9.509, 24.212], [6.344, 7.64, 20.438], [2.921, 2.825, 22.687], [2.978, 3.937, 19.199], [6.42, 8.073, 22.692], [10.067, 1.089, 13.216], [4.671, 6.67, 22.206], [9.998, 7.614, 16.309], [9.922, 9.505, 24.217], [8.171, 9.192, 22.4], [2.92, 1.448, 24.159], [9.865, 4.363, 16.808], [8.187, 8.187, 18.435], [4.673, 0.159, 23.784], [4.331, 2.503, 16.449], [9.786, 4.012, 18.789], [2.921, 6.699, 24.162], [1.171, 9.192, 22.397], [1.174, 6.671, 22.206], [9.452, 0.224, 19.012], [1.171, 3.942, 22.394], [6.421, 2.825, 22.687], [8.172, 0.158, 23.785], [2.919, 4.257, 24.213], [8.169, 6.672, 22.206], [3.486, 4.613, 17.346], [4.67, 1.421, 22.203], [8.172, 5.408, 23.786], [1.174, 1.42, 22.201], [9.921, 2.824, 22.686], [0.901, 8.835, 18.662], [6.422, 4.253, 24.216], [6.483, 2.668, 20.514], [4.671, 5.409, 23.788], [8.172, 1.42, 22.202], [4.5, 6.74, 20.146], [1.172, 5.408, 23.785], [9.922, 6.695, 24.16], [9.808, 9.213, 17.617], [4.672, 3.943, 22.399], [2.952, 8.041, 20.573], [9.921, 8.074, 22.691], [7.61, 9.252, 16.026], [4.674, 9.195, 22.396], [9.921, 1.444, 24.155], [1.165, 3.266, 18.743], [2.922, 8.075, 22.69], [4.81, 1.248, 20.138], [1.172, 0.159, 23.783], [6.532, 0.242, 19.629], [6.376, 3.831, 18.756], [10.206, 5.835, 19.447], [6.421, 9.503, 24.221], [3.778, 10.424, 19.231], [9.922, 4.255, 24.214], [4.6, 2.528, 18.558], [8.311, 7.589, 15.198], [5.412, 0.86, 16.091], [1.2, 7.178, 19.829], [6.422, 1.443, 24.154], [8.172, 3.943, 22.397], [6.418, 6.694, 24.162], [4.979, 4.874, 19.719], [1.382, 0.738, 19.582], [2.418, 3.298, 13.133], [5.332, 6.394, 13.67], [0.889, 5.771, 15.556], [1.034, 1.709, 14.479], [6.505, 0.024, 14.057], [3.44, 3.268, 14.879], [4.571, 8.835, 13.906], [8.3, 7.643, 11.761], [8.017, 3.466, 15.515], [5.855, 9.33, 17.841], [7.331, 8.18, 13.55], [7.214, 5.997, 15.294], [0.779, 7.549, 11.549], [8.473, 10.154, 11.764], [4.393, 4.336, 12.44], [4.025, 1.875, 12.033], [8.593, 1.279, 14.378], [3.753, 6.464, 15.531]]}, "run_times": ["melt and quench of 2 cells with the learned potential PET-MAD, 64 runs (164 atoms): 2,298 to 8,428 s each on 4 vCPUs (AMD EPYC, Intel Xeon).", "r²SCAN relaxation, 128 runs (164 atoms): 363 to 3,059 s each on 16 vCPUs (AMD EPYC, Intel Xeon).", "HSE06 single point, 4 runs (164 atoms): 1,008 to 1,417 s each on 16 vCPUs (AMD EPYC, Intel Xeon)."]}